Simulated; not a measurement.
{"formula": "C2H8FN4O4P", "space_group": "Cc", "property": "band gap", "method": {"name": "HSE06, without phonons or spin–orbit coupling, but for the values that name the coupling", "program": "dft", "known_error": "In our tests on crystals of molecules or rare-gas atoms, HSE06's gap was 2 to 4.6 eV narrower than our G₀W₀'s and 3.8 narrower than one measured band gap, though 0.3 above one edge of absorption."}, "notes": ["Coordinates of k are in the reciprocal axes of the conventional cell."], "values": {"band_gap_eV": 6.63, "gap_type": "direct", "valence_top_at": "zone-boundary point k = (0.5, 0.5, 0)", "conduction_bottom_at": "zone-boundary point k = (0.5, 0.5, 0)", "least_direct_gap_eV": 6.63, "band_gap_with_spin_orbit_eV": 6.63}, "structure": {"cell": {"a": 6.613, "b": 6.873, "c": 15.963, "beta": 98.7}, "sites": [["C", "4a", 0, 0.0337, 0], ["C", "4a", 0.2485, 0.4425, 0.0896], ["H", "4a", 0.068, 0.0844, 0.6174], ["H", "4a", 0.0854, 0.3317, 0.1736], ["H", "4a", 0.2443, 0.0647, 0.9372], ["H", "4a", 0.2128, 0.4055, 0.446], ["H", "4a", 0.3068, 0.0113, 0.5401], ["H", "4a", 0.3514, 0.2934, 0.2007], ["H", "4a", 0.4092, 0.3526, 0.3842], ["H", "4a", 0.4786, 0.043, 0.3213], ["P", "4a", 0.289, 0.2106, 0.7728], ["O", "4a", 0.0919, 0.2797, 0.7979], ["O", "4a", 0.1003, 0.4943, 0.5407], ["O", "4a", 0.2916, 0.1417, 0.6845], ["O", "4a", 0.3898, 0.0625, 0.8417], ["N", "4a", 0.1963, 0.0342, 0.9931], ["N", "4a", 0.2302, 0.3457, 0.1605], ["N", "4a", 0.3616, 0.4031, 0.4375], ["N", "4a", 0.4479, 0.4656, 0.0736], ["F", "4a", 0.4479, 0.3832, 0.7876]], "relaxed_in": "r²SCAN+rVV10", "starting_structure": "a measured one from the Crystallography Open Database"}, "ground_state": {"method": "r²SCAN+rVV10", "program": "dft", "energy_above_hull_meV_per_atom": 28, "band_gap_eV": 5.55, "magnetic_order": "none"}, "notes_on_the_results": {"notes": ["Spin–orbit coupling doesn't change the gap in r²SCAN on this structure, and so is taken not to change HSE06's."]}, "run_times": {"this_property": ["HSE06 single point with band energies (40 atoms, 15 k-points, bands at 6 k-points): 29 s on 16 vCPUs (AMD EPYC).", "r²SCAN single point (40 atoms, 32 k-points): 19 s on 4 vCPUs (Intel Xeon 6975P-C).", "r²SCAN single point (40 atoms, 120 k-points): 16 s on 16 vCPUs (AMD EPYC).", "r²SCAN single point with band energies, 2 runs (40 atoms, 32 k-points): 17 s (bands at 74 k-points) and 18 s (bands at 59 k-points) on 16 vCPUs (AMD EPYC).", "r²SCAN+SOC single point with band energies (40 atoms, 32 k-points, with a search for the band edges over many further k-points): 70 s on 16 vCPUs (AMD EPYC).", "Together these used 41 vCPU-minutes.", "Of these, the runs added for a study of the band edges with spin–orbit coupling (methods run: r²SCAN, r²SCAN+SOC) used 34 vCPU-minutes.", "A calculation may also rest on runs that weren't added for it."]}}